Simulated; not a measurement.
{"formula": "RuP2O7", "space_group": "P-1", "property": "surface energy and band edges", "of": {"face": "(0 1 0)", "termination": "half a plane of Ru, with O at 0.71 Å beneath it as cut"}, "method": {"name": "r²SCAN on a slab, with HSE06 for the band edges that are marked so", "program": "dft"}, "notes": ["The cut leaves half of one plane on each side, and a face that ends in a whole plane can have very different values.", "The cut breaks 7.8 Ru–O (1.94 to 1.99 Å) bonds per nm², for the two new faces together.", "The slab is bare and stoichiometric. A learned potential (PET-OMat) chose its cut and starting positions, from which r²SCAN relaxed it, with its middle held.", "The remaining notes are on the crystal's structure and ground state.", "r²SCAN can choose the wrong magnetic order, or give one to a crystal that really has none."], "caution": "Some of these results are doubtful; see the notes after them.", "values": {"surface_energy_J_per_m2": null, "ionisation_energy_eV": null, "electron_affinity_eV": null}, "structure": {"cell": {"a": 4.809, "b": 6.881, "c": 7.978, "alpha": 91.79, "beta": 92.15, "gamma": 107.31}, "sites": [["Ru", "1a", 0, 0, 0], ["Ru", "1h", 0.5, 0.5, 0.5], ["P", "2i", 0.0387, 0.6478, 0.2692], ["P", "2i", 0.3829, 0.7457, 0.8135], ["O", "2i", 0.116, 0.3308, 0.571], ["O", "2i", 0.13, 0.8409, 0.1734], ["O", "2i", 0.1789, 0.5234, 0.8527], ["O", "2i", 0.1992, 0.8919, 0.8295], ["O", "2i", 0.3088, 0.5796, 0.3034], ["O", "2i", 0.3703, 0.2212, 0.0546], ["O", "2i", 0.4698, 0.7427, 0.6318]], "relaxed_in": "r²SCAN", "starting_structure": "a calculated one from the Open Quantum Materials Database", "slab": {"atoms": 120, "thickness_A": 19.7, "surface_cell": {"a": 7.98, "b": 9.62, "gamma": 92.2}}}, "ground_state": {"method": "r²SCAN", "program": "dft", "energy_above_hull_meV_per_atom": 0, "magnetic_order": "antiferromagnetic"}, "notes_on_the_results": {"notes": ["The slab, or the cell that it's set against, may not have kept the crystal's state of spins and orbitals, since the slab has under a quarter of that cell's gap. So its figures are unreliable, and none is given as a value.", "The remaining notes are on the crystal's structure and ground state.", "Without a U, the gap in r²SCAN of a compound with moments on an open d shell can be several times too narrow.", "The ground state leaves out spin–orbit coupling, which is strong on Ru, and can change or remove the moments, and with them the order and any gap."], "on_the_method": {"known_error": "None applies, since it gives no value."}}, "run_times": {"this_property": ["The learned potential PET-OMat, first guess at the structure, which DFT may not use (40 atoms): 12 s on 4 vCPUs (Intel Xeon).", "The learned potential PET-OMat, screening and relaxations of candidate slabs, 5 runs: from 8 s (at most 96 atoms) to 14 min (at most 200 atoms, 10 faces) on 16 vCPUs, summing to 29 min.", "r²SCAN relaxation in a fixed cell, 10 runs (spin-polarised, cell with vacuum): from 4.7 min (120 atoms, 9 k-points, 8 steps) to 24 min (120 atoms, 20 k-points, 8 steps) on 16 vCPUs, summing to 2.1 h.", "r²SCAN single point, 17 runs (spin-polarised): from 16 s (40 atoms, 72 k-points) to 26 min (120 atoms, 36 k-points, cell with vacuum) on 16 vCPUs, summing to 2.1 h.", "r²SCAN single point with band energies, 6 runs (spin-polarised): from 19 s (40 atoms, 18 k-points, bands at 1 k-point) to 34 min (160 atoms, 36 k-points, bands at 14 k-points, cell with vacuum) on 16 vCPUs, summing to 82 min.", "HSE06 single point with band energies (40 atoms, 18 k-points, bands at 5 k-points, spin-polarised): 2.4 min on 32 vCPUs (Intel Xeon).", "HSE06 single point, 4 runs (spin-polarised, cell with vacuum): from 7.8 min (120 atoms, 4 k-points) to 38 min (120 atoms, 6 k-points) on 16 vCPUs, summing to 77 min.", "Together these used 119 vCPU-hours.", "These runs were for 4 cuts of its faces together."]}}